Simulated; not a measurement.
{"formula": "Cs2NaCrF6", "space_group": "R-3m", "property": "electric field gradients and quadrupole couplings", "method": {"name": "r²SCAN+U (U = 1 eV on Cr)", "program": "dft", "known_error": "In our tests on 74 crystals, none a known magnet or with a U, 83 quadrupole couplings lay typically 10% from the measured ones, but small ones can be far off, and in four salts with nearly degenerate d orbitals Fe's Mössbauer splittings were mostly 1.6 to 3 times too large."}, "notes": ["The gradients are for atoms at rest. Vzz is the tensor's principal value of largest size. A coupling is the size of eQVzz/h, for the isotope's tabulated quadrupole moment Q (Stone, IAEA, INDC(NDS)-0833, 2021). A site's number counts its element's sites in the structure's order.", "The gradients are those of the magnetic state, whose order, uneven filling of the orbitals or slight distortion can give a site a gradient or an asymmetry that the structure's symmetry forbids. Where it makes a site's atoms differ, the largest is given. An NQR line leaves out the hyperfine field of that order, which would split it.", "The remaining notes are on the crystal's structure and ground state.", "In our tests on five chlorides and bromides, the gap in r²SCAN with a U was up to 1.5 eV too narrow. We have tested no fluoride, whose gap may be several eV too narrow.", "r²SCAN+U can choose the wrong magnetic order, or give one to a crystal that really has none."], "caution": "The crystal's structure or ground state is in some doubt; see the notes after the results.", "structure": {"cell": {"a": 6.232, "c": 30.254}, "sites": [["Cs", "6c", 0, 0, 0.1279], ["Cs", "6c", 0, 0, 0.2822], ["Na", "6c", 0, 0, 0.4033], ["Cr", "3a", 0, 0, 0], ["Cr", "3b", 0, 0, 0.5], ["F", "18h", 0.142, 0.858, 0.4617], ["F", "18h", 0.1471, 0.8529, 0.0362]], "relaxed_in": "r²SCAN+U (U = 1 eV on Cr)", "starting_structure": "a measured one from the Crystallography Open Database"}, "values": {"sites": {"Cs1": {"Vzz_1e21_V_per_m2": 0.69, "asymmetry": 0.0, "isotope": "133Cs", "quadrupole_coupling_size_MHz": 0.057, "highest_NQR_line_MHz": 0.012}, "Cs2": {"Vzz_1e21_V_per_m2": 2.66, "asymmetry": 0.0, "isotope": "133Cs", "quadrupole_coupling_size_MHz": 0.22, "highest_NQR_line_MHz": 0.047}, "Na": {"Vzz_1e21_V_per_m2": -0.012, "asymmetry": 0.0, "Vzz_axis": "along c", "isotope": "23Na", "quadrupole_coupling_size_MHz": 0.029, "highest_NQR_line_MHz": 0.015}, "Cr1": {"Vzz_1e21_V_per_m2": 0.25, "asymmetry": 0.0, "isotope": "53Cr", "quadrupole_coupling_size_MHz": 0.899, "highest_NQR_line_MHz": 0.45}, "Cr2": {"Vzz_1e21_V_per_m2": -0.51, "asymmetry": 0.0, "isotope": "53Cr", "quadrupole_coupling_size_MHz": 1.85, "highest_NQR_line_MHz": 0.925}, "F1": {"Vzz_1e21_V_per_m2": 7.57, "asymmetry": 0.12}, "F2": {"Vzz_1e21_V_per_m2": 8.06, "asymmetry": 0.01}}}, "ground_state": {"method": "r²SCAN+U", "program": "dft", "energy_above_hull_meV_per_atom": 0, "magnetic_order": "ferromagnetic", "kind_of_order_is_decided_in_this_method": false}, "notes_on_the_results": {"notes": ["The remaining notes are on the crystal's structure and ground state.", "The magnetic order is undecided, since the lowest states are too close to rank with confidence."]}, "run_times": {"this_property": ["r²SCAN+U single point with electric field gradients (20 atoms, 108 k-points, spin-polarised): 18 s on 16 vCPUs (AMD EPYC)."]}}